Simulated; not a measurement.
{"what": "The passage of one Nb atom through graphene with a divacancy whose 4 rim atoms are replaced by N and O in turn.", "series": ["Metals through graphene with a divacancy whose 4 rim atoms are replaced by N and O in turn (the metal changes)", "Nb through openings in graphene (the opening changes)"], "method": "Plane-wave PAW DFT in our DFT code, with a smooth cutoff about 540 eV, Gaussian smearing of 0.05 eV, a dipole correction and a search for lower electronic states at each minimum and top. Structures, and every value that names no other method, are from r²SCAN+rVV10 on a shifted 2×2 k-mesh, at its own lattice constant. The values of HSE06+rVV10, rev-vdW-DF2, RPBE are single points at those structures, and not their own minima or saddles. HSE06's rVV10 has our DFT code's own fitted damping. RPBE has no dispersion. Each value under energies includes the change that r²SCAN+rVV10 gave on a shifted 4×4 k-mesh. The periodic cell is neutral, with one guest, and the sheet free-standing, with no substrate, metal film or field. Energies are static, with no zero-point or thermal terms, and with collinear spin and no spin–orbit coupling.", "search": "The learned potential PET-MAD-S 1.6 proposed the structures: it dropped the atom on up to ten spots of each face (or of one, where they're alike) and put it at 16 random places in the sheet, all within 2.5 Å of the defect's middle, and relaxed 14 ways through, of which 1 had its minima relaxed in DFT. The minima and tops given here were then relaxed in r²SCAN+rVV10, with every atom free and the cell fixed, the tops by a climbing elastic band. The atom was also dropped into the widest channel, and straight over the potential's best landing, in r²SCAN+rVV10 itself. The path is the lowest over all those hops, which may be joined through copies by symmetry. Hops that looked far lower than the highest weren't climbed. No path was tried on which the atom stays behind in place of one of the sheet's, so a lower route may exist.", "lab_check": "The barriers are unchecked, as we found no measured one for a metal's passage through a known opening. Against related measurements, mostly on supported sheets or bulk crystals, r²SCAN+rVV10 missed two of our marks. Taking a top under the free atom's energy plus 0.3 eV as passable, it gave 4 of 5 reported outcomes (3 of them inferred with DFT's help), but not the only one that was blocked, Au at bilayer silica. For K on graphene it gave a binding 46% (0.46 eV) stronger, and a height just over 7% lower, than those on graphite, against marks of 25% and 7%. It met our marks on 6 bond lengths in graphene's holes (1.2% off on average; 4 are EXAFS fits of N-doped carbon powders) and on adatoms' sites and magnetism (5 of 6 right, but not Co's site).", "known_errors": "The search can miss a lower path or minimum. A second one, with other random starts and twice the effort, moved 5 of 58 random cases' barriers by over 0.1 eV: one down by 0.4 eV (53%), and four up by 8 to 14%. Another learned potential led DFT to a barrier over 0.1 eV lower in 2 of 27 (by 4 to 5%), and to such a deeper minimum in 1 of 28 (by 7% of its binding). Cells about twice as large moved 10 barriers by 0.05 eV on average (1.5% of their mean, but 45% of the smallest), and their binding energies by up to 7%, though the cases that depend most on the k-mesh weren't among them. In 4 cases VASP, on the same structures, differed by up to 0.02 eV in the barrier (at most 8%) and up to 0.13 eV in the binding energy (29% of that one).", "definitions": "A minimum counts if the guest has pulled none of the sheet's atoms from its place and lies within 3.3 Å of the defect's axis, or else only where no other was found. A landing is the lowest such one that an atom dropped from that side relaxed into, which can lie within the sheet, or at which the proposed paths stopped at over 0.5 Å from the middle on that side, if the way from there has the same top. A barrier is the path's top over that landing, so it leaves out the energy to get away again afterwards. The binding energy is the free atom's and the empty sheet's, less that of the deepest minimum that counts, which needn't lie on the path. A height is over the sheet's middle plane, as that lies about the atom. The solid metal is bcc Nb.", "empty_sheet": {"cell": "C66O2N2", "unstrained_lattice_constant_A": 2.455, "faces_are_alike": true, "widest_straight_channel_radius_to_the_nuclei_A": 1.89, "buckling_A": 0.01, "cell_moment_muB": {"r²SCAN+rVV10": 0.0, "HSE06+rVV10": 0.0, "rev-vdW-DF2": 0.0, "RPBE": 0.0}, "work_function_of_the_upper_face_eV": 4.34, "about": "This is the lowest form that was found from starts near the plain cut. One whose atoms have hopped to other sites could be lower.", "largest_move_as_the_opening_relaxed_A": 0.11}, "free_atom_moment_muB": {"r²SCAN+rVV10": 5.0, "HSE06+rVV10": 5.0, "rev-vdW-DF2": 5.0, "RPBE": 5.0}, "outcome": "A trap lies on the path, out of which the atom has to climb about 2.9 eV in r²SCAN+rVV10, more than the barrier from above. In r²SCAN+rVV10 the opening holds the atom 5.3 eV more tightly than the perfect sheet does, so getting away costs more than passing. In its deepest minimum the guest has opened a bond of the sheet, and pushed one O 1.5 Å from its site. That minimum still counts, as each atom keeps at least half of its bonds.", "energies": {"barrier_from_above_eV": {"HSE06+rVV10": 0.96, "rev-vdW-DF2": 0.53, "RPBE": 0.55}, "binding_energy_eV": {"r²SCAN+rVV10": 6.51, "HSE06+rVV10": 6.33, "rev-vdW-DF2": 6.88, "RPBE": 5.73}, "top_over_the_free_atom_eV": {"r²SCAN+rVV10": -3.63, "HSE06+rVV10": -3.51, "rev-vdW-DF2": -3.98, "RPBE": -2.79}, "top_over_the_deepest_minimum_eV": {"HSE06+rVV10": 2.82, "rev-vdW-DF2": 2.89, "RPBE": 2.94}, "deepest_minimum_over_the_solid_metal_eV": {"r²SCAN+rVV10": 0.25}, "deepest_minimum_over_an_adatom_on_the_perfect_sheet_eV": {"r²SCAN+rVV10": -5.27, "HSE06+rVV10": -5.13, "rev-vdW-DF2": -5.41, "RPBE": -5.01}, "top_over_an_adatom_on_the_perfect_sheet_eV": {"HSE06+rVV10": -2.31, "rev-vdW-DF2": -2.52, "RPBE": -2.06}}, "landing_from_above": {"height_A": 0.97, "nearest_neighbours_A": {"N": [2.08, 2.08], "O": [2.14, 2.15]}, "guest_hirshfeld_moment_muB": 2.51, "guest_bader_charge_e": 1.41, "largest_move_of_a_sheet_atom_A": 0.48, "cell_moment_muB": {"r²SCAN+rVV10": 3.0, "HSE06+rVV10": 3.0, "rev-vdW-DF2": 2.91, "RPBE": 2.96}, "about_the_moments": "On the finer k-mesh r²SCAN+rVV10 gives the cell 2.76 μB, so these moments, and the splitting of any levels, come partly from the coarser one.", "work_function_of_the_upper_face_eV": 3.73}, "deepest_minimum": {"height_A": -0.18, "nearest_neighbours_A": {"O": [1.96], "N": [2.07, 2.09], "C": [2.09, 2.44, 2.59]}, "guest_hirshfeld_moment_muB": 0.89, "guest_bader_charge_e": 1.96, "sheet_bonds_opened": ["C–O from 1.37 to 2.58 Å"], "largest_move_of_a_sheet_atom_A": 1.52, "cell_moment_muB": {"r²SCAN+rVV10": 1.0, "HSE06+rVV10": 1.0, "rev-vdW-DF2": 1.0, "RPBE": 1.0}, "work_function_of_the_upper_face_eV": 4.06}, "top_of_the_path": {"nearest_neighbours_A": {"O": [1.84, 2.31], "N": [2.07, 2.21], "C": [2.25, 2.54]}, "guest_hirshfeld_moment_muB": 1.6, "guest_bader_charge_e": 1.83, "sheet_bonds_opened": ["C–O from 1.37 to 2.19 Å"], "largest_move_of_a_sheet_atom_A": 1.13, "cell_moment_muB": {"r²SCAN+rVV10": 1.99, "HSE06+rVV10": 2.0, "rev-vdW-DF2": 1.8, "RPBE": 1.9}, "about_the_moments": "On the finer k-mesh r²SCAN+rVV10 gives the cell 1.31 μB, so these moments, and the splitting of any levels, come partly from the coarser one.", "work_function_of_the_upper_face_eV": 3.95, "energy_of_bending_the_sheet_alone_eV": 5.47}, "path": {"about": "From above to below, in r²SCAN+rVV10, without the finer mesh. Energies count from the landing from above, and the images' include the smearing's entropy.", "steps": [{"minimum_eV": 0.0, "height_A": 0.97, "nearest_neighbours_A": {"N": [2.08, 2.08], "O": [2.14, 2.15]}}, {"hop": "climbed", "top_eV": 0.46, "images_height_A": [0.97, 0.89, 0.69, -0.06, -0.18], "images_eV": [0.0, 0.1, 0.45, -1.94, -2.11], "images_cell_moment_muB": [3.0, 3.0, 3.0, 1.0, 1.0]}, {"minimum_eV": -2.11, "height_A": -0.18, "nearest_neighbours_A": {"O": [1.96], "N": [2.07, 2.09], "C": [2.09, 2.44, 2.59]}}, {"hop": "climbed", "top_eV": 0.78, "images_height_A": [-0.18, -0.34, -0.46, 0.08, 0.18], "images_eV": [-2.11, -1.82, 0.77, -2.04, -2.11], "images_cell_moment_muB": [1.0, 1.0, 2.0, 1.0, 1.0]}, {"minimum_eV": -2.11, "height_A": 0.18, "nearest_neighbours_A": {"O": [1.96], "N": [2.07, 2.09], "C": [2.09, 2.44, 2.59]}}, {"hop": "a copy of another by symmetry", "top_eV": 0.46, "images_height_A": [0.18, 0.06, -0.69, -0.89, -0.97], "images_eV": [-2.11, -1.94, 0.45, 0.1, 0.0], "images_cell_moment_muB": [1.0, 1.0, 3.0, 3.0, 3.0]}, {"minimum_eV": 0.0, "height_A": -0.97, "nearest_neighbours_A": {"N": [2.08, 2.08], "O": [2.14, 2.15]}}], "crosses_this_far_from_the_axis_A": 0.6, "higher_paths_tops_eV": [0.85]}, "structures": {"about": "Cartesian positions in Å, from r²SCAN+rVV10, of the guest and of 24 of the sheet's atoms about its way.", "cell": [[14.728, 0.0, 0.0], [-7.364, 12.755, 0.0], [0.0, 0.0, 14.0]], "empty": ["C -1.78 2.49 0.00", "O -0.57 1.84 0.00", "C -1.82 3.90 0.00", "C 1.82 -3.90 0.00", "O 0.57 -1.84 0.00", "C 1.78 -2.49 0.00", "N 1.84 0.41 0.00", "C 2.99 -0.27 0.00", "C 0.62 2.51 0.00", "C 1.84 1.75 0.00", "C -0.61 4.62 0.00", "C 0.63 3.90 0.00", "C 2.97 -1.73 0.00", "C 4.28 0.38 0.00", "C 3.06 2.50 0.00", "C 4.29 1.79 0.00", "C -4.28 -0.38 0.00", "C -3.06 -2.50 0.00", "C -2.99 0.27 0.00", "N -1.84 -0.41 0.00", "C -2.97 1.73 0.00", "C -0.63 -3.90 0.00", "C -1.84 -1.75 0.00", "C -0.62 -2.51 0.00"], "landing_from_above": ["Nb 0.01 0.02 1.16", "C -1.82 2.54 0.16", "O -0.56 1.93 0.37", "C -1.82 3.92 0.04", "C 1.82 -3.92 0.09", "O 0.57 -1.93 0.47", "C 1.82 -2.54 0.21", "N 1.84 0.45 0.27", "C 3.01 -0.30 0.16", "C 0.66 2.57 0.06", "C 1.84 1.82 0.06", "C -0.60 4.65 -0.02", "C 0.63 3.95 -0.05", "C 2.98 -1.74 0.16", "C 4.26 0.36 0.03", "C 3.07 2.51 -0.07", "C 4.29 1.79 -0.04", "C -4.26 -0.36 0.06", "C -3.07 -2.51 -0.01", "C -3.01 0.30 0.17", "N -1.84 -0.44 0.32", "C -2.98 1.74 0.14", "C -0.63 -3.95 0.03", "C -1.84 -1.82 0.13", "C -0.66 -2.57 0.15"], "deepest_minimum": ["Nb -0.07 0.65 -0.31", "C -1.89 2.47 -0.58", "O -0.99 1.93 -1.46", "C -1.82 3.86 -0.23", "C 1.82 -3.87 -0.05", "O 0.56 -1.78 -0.16", "C 1.81 -2.47 -0.04", "N 1.91 0.44 0.33", "C 3.06 -0.30 0.20", "C 0.70 2.45 0.42", "C 1.95 1.83 0.40", "C -0.59 4.56 -0.04", "C 0.64 3.85 0.20", "C 3.00 -1.73 0.07", "C 4.30 0.37 0.19", "C 3.16 2.52 0.27", "C 4.35 1.79 0.21", "C -4.29 -0.37 -0.11", "C -3.07 -2.49 -0.04", "C -3.07 0.31 -0.22", "N -1.86 -0.38 -0.16", "C -3.07 1.73 -0.31", "C -0.62 -3.90 -0.04", "C -1.85 -1.77 -0.09", "C -0.65 -2.50 -0.08"], "top_of_the_path": ["Nb 0.05 0.41 -0.82", "C -2.06 2.52 -0.12", "O -1.06 1.86 -0.51", "C -1.90 3.92 -0.17", "C 1.81 -3.86 -0.07", "O 0.56 -1.78 -0.28", "C 1.82 -2.46 -0.20", "N 2.11 0.45 -0.79", "C 3.14 -0.30 -0.33", "C 0.96 2.45 -1.08", "C 2.14 1.85 -0.69", "C -0.61 4.53 -0.41", "C 0.69 3.81 -0.63", "C 3.03 -1.73 -0.21", "C 4.35 0.36 -0.01", "C 3.21 2.52 -0.15", "C 4.38 1.79 0.09", "C -4.30 -0.38 0.24", "C -3.09 -2.50 0.09", "C -3.07 0.31 0.12", "N -1.88 -0.38 -0.10", "C -3.16 1.75 0.18", "C -0.63 -3.88 0.02", "C -1.87 -1.76 -0.02", "C -0.66 -2.49 -0.08"]}, "run_times": ["relaxation with r²SCAN+rVV10 in our DFT code (2 atoms): 4 s on 8 vCPUs (AMD EPYC).", "starting structures, relaxed by the learned potential PET-MAD-S 1.6 (70 atoms): 54 s on 4 vCPUs (AMD EPYC).", "r²SCAN+rVV10 relaxations in our DFT code, with searches for lower electronic states, 10 runs (70 to 71 atoms): 152 to 943 s each on 16 vCPUs (AMD EPYC, AMD EPYC 9755, Intel Xeon).", "a search for resting places and paths, by the learned potential PET-MAD-S 1.6 (71 atoms): 996 s on 8 vCPUs (AMD EPYC).", "r²SCAN+rVV10 climbing elastic band in our DFT code, with a search for lower electronic states at its top, 3 runs (71 atoms): 1,151 to 1,645 s each on 16 vCPUs (AMD EPYC 9755, Intel Xeon 6975P-C).", "single points in our DFT code, with searches for lower electronic states, by r²SCAN+rVV10, rev-vdW-DF2, RPBE, 5 runs (1 to 71 atoms): 75 to 1,210 s each on 16 vCPUs (AMD EPYC, Intel Xeon).", "HSE06+rVV10 single point in our DFT code, started from r²SCAN+rVV10's, with searches for lower electronic states, 4 runs (1 to 71 atoms): 28 to 54 s each on one H100.", "single points in our DFT code, with searches for lower electronic states, by r²SCAN+rVV10 (70 atoms): 246 s on 16 vCPUs (Intel Xeon).", "HSE06+rVV10 single point in our DFT code, started from r²SCAN+rVV10's, with searches for lower electronic states (70 atoms): 43 s on one H200.", "r²SCAN+rVV10 relaxation of the solid metal in our DFT code (1 atoms): 9 s on 8 vCPUs (AMD EPYC)."]}